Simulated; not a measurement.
{"formula": "La5Zn2Bi", "space_group": "I4/mcm", "property": "relaxed structure and formation energy", "method": {"name": "r²SCAN", "program": "dft", "known_error": "On alloys and other crystals with few anions or none in our tests, it missed measured formation enthalpies by 0.05 eV per atom and volumes by 1.5% on average. Its competing phases and elements may have used any of our builds. Put on one zero, their energies agreed within 0.13 meV per atom in nine of ten, but about one magnetic run in fifty ended in another state."}, "notes": ["The values with spin–orbit coupling rest on a further run, with no atom moved and the spins started along c. All the others leave it out.", "The hull is built from a list of measured and predicted phases of these elements, in the same method. Most of those were relaxed by a learned potential and then loosely by DFT, which in a few left the potential's cell as it was.", "Without spin–orbit coupling, which lowers free atoms of Tl, Pb, Bi and Po, the cohesive energy is too high.", "The states at the Fermi level are averaged over about 0.1 eV.", "A label such as La1 counts that element's sites, in the structure's order.", "The formation energy is relative to double hcp La, hcp Zn and rhombohedral Bi.", "Our list of phases has no other structure of this formula, so none was compared."], "caution": "Some of these results are doubtful; see the notes after them.", "values": {"formation_energy_eV_per_atom": -0.496, "energy_above_hull_meV_per_atom": 20, "cohesive_energy_eV_per_atom": 3.61, "band_gap_eV": 0.0, "states_at_fermi_level_per_eV_per_atom": 0.75, "unenhanced_sommerfeld_coefficient_mJ_per_K2_per_mol_of_atoms": 1.78, "density_g_per_cm3": 6.82, "volume_Å3_per_atom": 31.48, "magnetic_order": "ferromagnetic", "kind_of_order_is_decided_in_this_method": true, "net_moment_μB_per_formula_unit": 0.6, "formation_energy_with_spin_orbit_eV_per_atom": -0.489, "band_gap_with_spin_orbit_eV": 0.0, "states_at_fermi_level_with_spin_orbit_per_eV_per_atom": 0.74, "dimensions_of_bonding": 3, "is_polar": false, "nearest_neighbours_Å": {"La–Zn": 3.14, "La–Bi": 3.31}, "neighbours": {"La1": "2 Bi at 3.31 Å, 4 Zn at 3.35 Å and 8 La at 3.81 Å", "La2": "3 Zn (1 at 3.14 and 2 at 3.20 Å), 2 Bi at 3.60 Å and 7 La at 3.72 to 3.90 Å", "Zn": "8 La (2 at 3.14, 4 at 3.20 and 2 at 3.35 Å)", "Bi": "10 La (2 at 3.31 and 8 at 3.60 Å)"}, "shortest_distances_of_other_pairs_Å": {"Zn–Zn": 3.53}, "lowest_mixture_of_other_formulas": [{"formula": "La2Bi", "space_group": "I4/mmm", "share_of_atoms": 0.375, "formation_energy_eV_per_atom": -0.917, "structure_is_from": "the Materials Project"}, {"formula": "La2Zn", "space_group": "I4/mmm", "share_of_atoms": 0.375, "formation_energy_eV_per_atom": -0.242, "structure_is_by_analogy": true}, {"formula": "LaZn", "space_group": "Pm-3m", "share_of_atoms": 0.25, "formation_energy_eV_per_atom": -0.329, "structure_is_from": "the Materials Project"}], "energy_above_that_mixture_meV_per_atom": 20}, "structure": {"cell": {"a": 8.717, "c": 13.255}, "sites": [["La", "4c", 0, 0, 0], ["La", "16l", 0.153, 0.653, 0.1424], ["Zn", "8h", 0.3567, 0.8567, 0], ["Bi", "4a", 0, 0, 0.25]], "relaxed_in": "r²SCAN", "before_relaxation": {"source": "a calculated one from the Alexandria database", "space_group": "I4/mcm", "cell": {"a": 8.693, "c": 13.269}, "sites": [["La", "4c", 0, 0, 0], ["La", "16l", 0.1532, 0.6532, 0.1436], ["Zn", "8h", 0.3573, 0.8573, 0], ["Bi", "4a", 0, 0, 0.25]]}}, "notes_on_the_results": {"notes": ["DFT reaches this structure both by itself and after a learned potential has taken the relaxation's first steps. No distortion of lower symmetry was looked for, except any that an order of spins or orbitals brings, so the crystal may be unstable against one.", "DFT often gives a metal weak moments that the real one lacks, so this one's may not be real."]}, "run_times": {"relaxation_and_ground_state": ["The learned potential PET-MAD, first guess at the structure, which DFT may not use (16 atoms): 13 s on 4 vCPUs (AMD EPYC).", "r²SCAN single point, 5 runs (16 atoms): from 14 s (75 k-points, light settings) to 75 s (75 k-points, spin-polarised, light settings) on 4 vCPUs (AMD EPYC), summing to 3.8 min.", "r²SCAN single point, 8 runs: from 14 s (16 atoms, 200 k-points) to 68 s (32 atoms, 32 k-points, spin-polarised, light settings) on 16 vCPUs (AMD EPYC), summing to 4.8 min.", "r²SCAN relaxation, 3 runs (16 atoms): from 13 s (75 k-points, 4 steps) to 60 s (75 k-points, spin-polarised, 7 steps) on 16 vCPUs (AMD EPYC), summing to 99 s.", "r²SCAN single point with band energies (16 atoms, 200 k-points, bands at 61 k-points, spin-polarised): 84 s on 16 vCPUs (AMD EPYC).", "r²SCAN single point with density of states (16 atoms, 75 k-points, 600-point k-mesh for the density of states, spin-polarised): 45 s on 16 vCPUs (AMD EPYC).", "r²SCAN+SOC single point with density of states (16 atoms, 75 k-points, 600-point k-mesh for the density of states): 2.9 min on 16 vCPUs (AMD EPYC).", "Together these used 3.3 vCPU-hours."]}}